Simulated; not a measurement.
{"formula": "Ba2LaTaO6", "space_group": "C2/m", "property": "point defect", "of": {"defect": "La on Ba's site"}, "method": {"name": "DD-RSH-CAM supercell at one k-point, with the atoms held where r²SCAN left them after a search in PBEsol, and corrected for its size", "program": "VASP 6.6.1, with our DFT code for the band gap and the permittivities, and pydefect 0.10.1 for the correction"}, "notes": ["Charges from +1 to −1 were calculated, in a supercell of 60 atoms whose images lie 10.5 Å apart. There, at one mean-value k-point, away from Γ, VASP relaxed eleven defect structures with PBEsol, and then, with r²SCAN, the best at each charge that the defect held. A relaxation stops, often at its first step in the second functional, once it is predicted to gain under 4 meV more in the first or 8 meV in the second, and that gain is counted. One that runs out of steps may have up to 50 meV left. The size correction (after Kumagai and Oba) uses a static permittivity of 30 to 48 by axis.", "Where La has a partly filled d or f shell, its levels are less sure, since its structures and spins come from semilocal functionals, and a hybrid too can misplace such a shell.", "Only the nearest neighbours are listed, so longer bonds may be left out.", "The remaining notes are on the crystal's structure and ground state.", "In a wide-gap oxide of Ti, V, Nb, Ta, Mo or W, the gap in r²SCAN is typically 0 to 15% below the measured edge of absorption, by our tests."], "caution": "Some of these results are doubtful; see the notes after them.", "values": {"host_band_gap_eV": 6.31, "stable_charges": null, "transition_levels": [{"charges": "+1/0", "above_valence_band_eV": null, "below_conduction_band_eV": null}]}, "structure": {"cell": {"a": 10.533, "b": 6.094, "c": 6.169, "beta": 125.14}, "sites": [["Ba", "4i", 0.2479, 0, 0.7412], ["La", "2a", 0, 0, 0], ["Ta", "2d", 0, 0.5, 0.5], ["O", "4i", 0.2738, 0, 0.2023], ["O", "8j", 0.0394, 0.269, 0.3145]], "relaxed_in": "r²SCAN", "starting_structure": "a calculated one from the Materials Project"}, "ground_state": {"method": "r²SCAN", "program": "our DFT code", "energy_above_hull_meV_per_atom": 0, "magnetic_order": "none"}, "notes_on_the_results": {"notes": ["VASP then ran DD-RSH-CAM on four of the defect's structures and on the perfect cell, with the atoms held. Those are the states that were stable in r²SCAN or might become so, with any other spin that lay lowest in PBEsol but that neither of the two could hold, and the hybrid hasn't tested any other charge. The valence-band top is the perfect cell's highest level, moved by r²SCAN's step from its k-point to the true top, and the gap of 6.3 eV is DD-RSH-CAM's by our DFT code. These values leave out spin–orbit coupling, which hardly changes the ground state's gap. DD-RSH-CAM's share of exact exchange falls from 100% at short range to 23% at long range, which is the inverse of the crystal's electronic permittivity, and is half way between at 0.3 Å. Where a band edge is made of d levels whose shell isn't full, DD-RSH-CAM's gap can be far too wide: by 1 to 3 eV in the monoxides from MnO to NiO (Liu et al., 2020, J. Phys.: Condens. Matter 32, 015502). In our tests it is 0.7 eV too wide in TiO₂, whose shell is empty, and in LiCoO₂, whose cobalt has no moment, it is 6.5 eV where HSE06 gives 4.2.", "The study in r²SCAN has these doubts. At a charge of 0 the electron settles on La, whose empty 4f levels r²SCAN puts too low, so that charge's energy and levels aren't settled. The hybrid ran only on its structures, so a level beside a charge of 0 isn't settled here either.", "As the Fermi level rises through the gap, the defect's charge seems to go from +1 to 0. (+1/0) isn't settled: at a charge of 0, the study in r²SCAN, with self-interaction taken out, traps its electron, and the hybrid binds it less than that study does, and by under 0.6 eV if at all, on a structure from that study. Whatever that state's energy, the charges +1 and −1 cross 6.28 eV above the valence-band top and 0.03 eV below the conduction-band bottom, so the donor level is at least that deep. It isn't known whether the defect can turn negative.", "Counting from the valence-band top, the study from r²SCAN's energies, in HSE06's gap of 5.1 eV, has (+1/0) at 4.50 eV. That puts (+1/0) 0.59 eV below HSE06's conduction-band bottom. That study's energy at a charge of 0 isn't plain r²SCAN's, whose self-interaction tends to spread a carrier. The trapped electron's energy is taken from its orbital, as calculated in the same structure without that carrier. Not all of that study's levels are settled.", "At a charge of +1, it has 9 O at 2.46 to 3.38 Å, where Ba had 9 O at 2.70 to 3.28 Å.", "With self-interaction taken out, the study in r²SCAN traps an electron 0.59 eV from the conduction-band bottom, at a charge of 0. Methods can differ by half an eV or more on such a carrier, even on one structure.", "These further numbers aren't settled. A state at a charge of 0 isn't counted, since a carrier is bound less than in r²SCAN with its self-interaction taken out. If it is counted, then by DD-RSH-CAM's own states, at +1, 0 and −1, (+1/0) lies 0.21 eV below the conduction-band bottom.", "No starting structure put a second electron into the first one's distortion, so a state with two may lie lower than any here, which would deepen its level or add one."], "on_the_method": {"known_error": "This sort of defect wasn't checked systematically, but donors' levels deeper than 0.1 eV were 0.4 eV from measured ones on average, and anion vacancies' 0.2 eV."}}, "run_times": {"this_property": ["Our DFT code, r²SCAN DFPT permittivity and Born charges with their ground state (10 atoms, 60 k-points, further k-points of its own for the field's response): 12 s on 16 vCPUs (AMD EPYC).", "Our DFT code, RPA@r²SCAN dielectric matrix at one q-point with its ground state (10 atoms, 4 k-points, 675 empty bands, 150 eV screening cutoff): 12 s on 16 vCPUs (Intel Xeon).", "Our DFT code, DD-RSH-CAM single point (10 atoms, 3×3×3 k-mesh): 24 s on 16 vCPUs (Intel Xeon).", "Our DFT code, DD-RSH-CAM's screened stand-in single point with band energies (10 atoms, 3×3×3 k-mesh, bands at 8 k-points): 77 s on 16 vCPUs (Intel Xeon).", "Our DFT code, r²SCAN single point (10 atoms, 60 k-points): 7 s on 4 vCPUs (AMD EPYC).", "Our DFT code, HSE06 single point with band energies (10 atoms, 3×3×3 k-mesh, bands at 8 k-points): 31 s on 16 vCPUs (AMD EPYC).", "Our DFT code, r²SCAN single point with band energies (10 atoms, 5×5×5 k-mesh, bands at 4 k-points): 15 s on 4 vCPUs (Intel Xeon).", "Our DFT code, r²SCAN DFPT Γ-point phonons, permittivity and Born charges with their ground state (10 atoms, 60 k-points, further k-points of its own for the field's response): 18 s on 16 vCPUs (AMD EPYC).", "pydefect, finite-size charge corrections, 20 runs: 2 to 3 s each on 4 vCPUs, summing to 44 s.", "Its runs, timed or not, include those on the perfect crystal, and the semilocal search for the defect's structures."]}}